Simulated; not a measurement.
{"material": "amorphous Si₅₀Hf₂₇Al₂₃ oxynitride with 50% N", "nominal_atomic_percent": {"Al": 9.17, "Hf": 10.77, "N": 30.06, "O": 30.06, "Si": 19.94}, "how_its_cells_were_made": "The learned potential PET-MAD-S 1.6 cooled 6 melts of about 102 atoms (starting temperature 3900 to 4500 K) at 86 to 98 K/ps, with its pressure corrected to DFT's, to 45% of their starting temperature, and then to 300 K in a few ps. VASP, in r²SCAN+rVV10 without spin, then relaxed each glass's atoms and volume at 0 K. Springs kept the hot anions from pairing. So fast a quench leaves more disorder than a real glass has, and the composition may really crystallise or unmix.", "cell": "Number 1 of 6. One cell's values scatter about the glass's.", "atoms_in_the_cell": {"Al": 9, "Hf": 11, "N": 31, "O": 31, "Si": 21}, "structure": {"method": "A learned potential's quench, last relaxed in r²SCAN+rVV10 by our DFT code.", "cubic_cell_side_angstrom": 10.787, "positions_angstrom": {"Al": [[8.14, 4.7, 8.7], [2.3, 8.36, 5.23], [3.62, 2.68, 3.07], [0.56, 4.41, 1.35], [5.4, 0.07, 3.25], [3.15, 0.73, 5.41], [9.06, 4.93, 5.58], [2.43, 10.54, 2.62], [1.76, 1.55, 0.3]], "Hf": [[7.31, 2.77, 4.21], [8.58, 5.69, 2.19], [7.66, 9.58, 8.57], [2.45, 6.72, 10.4], [5.49, 8.16, 2.01], [0.66, 3.74, 9.06], [8.52, 8.62, 3.4], [0.28, 10.37, 5.07], [3.76, 9.59, 8.02], [0.83, 6.01, 3.55], [5.74, 7.3, 9.66]], "N": [[9.85, 6.91, 3.07], [9.95, 0.74, 6.51], [7.23, 1.2, 5.52], [0.87, 1.42, 9.26], [9.67, 9.82, 9.25], [7.96, 5.29, 7.0], [0.86, 2.91, 7.11], [5.41, 1.95, 2.96], [0.75, 4.0, 3.18], [0.59, 8.51, 5.84], [4.41, 6.61, 0.81], [9.52, 4.18, 1.16], [7.45, 7.42, 1.83], [0.6, 0.08, 0.53], [5.73, 4.02, 0.97], [3.74, 8.29, 6.36], [9.08, 9.57, 1.63], [2.15, 5.23, 9.07], [5.73, 3.92, 4.94], [6.74, 7.71, 7.98], [2.53, 0.34, 7.08], [10.16, 1.59, 2.39], [7.91, 4.91, 4.03], [4.24, 10.21, 1.84], [9.04, 1.52, 10.61], [6.14, 1.22, 0.29], [9.2, 10.23, 4.38], [7.17, 3.24, 9.41], [6.18, 6.79, 5.42], [6.76, 8.84, 10.55], [2.2, 1.59, 2.56]], "O": [[1.22, 3.25, 0.25], [5.04, 2.09, 6.82], [9.27, 7.55, 10.5], [3.81, 7.77, 9.17], [2.34, 7.01, 4.16], [5.48, 10.34, 7.35], [10.09, 7.42, 7.98], [1.36, 5.99, 1.29], [4.58, 8.23, 3.8], [1.07, 8.05, 9.86], [10.62, 5.87, 5.65], [3.58, 4.32, 2.49], [4.3, 10.27, 9.8], [5.59, 5.9, 3.0], [3.82, 4.47, 6.82], [0.69, 10.02, 2.94], [4.83, 0.23, 4.99], [6.99, 5.65, 9.89], [6.63, 9.61, 3.16], [9.81, 4.61, 9.06], [0.73, 1.72, 4.76], [2.47, 10.14, 4.47], [8.69, 7.49, 5.76], [4.76, 4.69, 9.25], [3.5, 1.57, 0.27], [3.4, 2.51, 4.92], [7.9, 9.7, 6.63], [7.71, 2.51, 2.09], [9.34, 3.18, 5.39], [2.96, 2.74, 8.56], [7.33, 0.7, 8.64]], "Si": [[9.22, 2.51, 1.26], [1.83, 1.66, 7.89], [6.31, 5.41, 4.4], [0.75, 2.31, 3.19], [4.7, 5.21, 1.76], [8.54, 0.12, 5.8], [4.85, 7.79, 5.29], [10.53, 2.25, 6.06], [8.22, 8.47, 0.63], [7.39, 6.85, 6.7], [6.08, 4.27, 10.11], [10.27, 7.37, 6.35], [5.8, 0.73, 6.3], [10.32, 8.23, 9.4], [4.57, 0.38, 0.31], [6.13, 2.42, 1.5], [3.41, 4.31, 8.41], [10.38, 10.65, 1.86], [10.39, 0.45, 9.96], [7.43, 1.65, 9.91], [4.49, 3.33, 5.91]]}}, "density": {"method": "The volume that VASP's r²SCAN+rVV10 gave after the learned potential's quench.", "known_error": "It was 4% from the measured density (root mean square) in 45 oxide glasses and dense films.", "g_per_cm3": 4.93}, "thermal_conductivity": {"method": "Calculated by the harmonic theory of Allen and Feldman, in r²SCAN+rVV10 without spin, by our plane-wave PAW DFT code. That relaxed the cell's atoms again at its volume, to 0.003 eV/Å, and found its force constants by perturbation theory, at 500 eV and Γ. They were interpolated to 4×4×4 wavevectors, with the long-ranged forces of the Born charges. A mode's diffusivity sums its couplings to the others by the heat flux, and we gave that sum's delta function a Gaussian's standard deviation of 1.5 meV, which is four spacings of the lower half of the modes. The modes have Bose–Einstein statistics, and the structure is frozen at every temperature. Anharmonicity, the long free paths of sound waves, any electrons' heat and a film's interfaces are left out.", "known_error": "It usually reads low, and it failed its check on films. For about 55 bulk oxide glasses at room temperature, it gave a median 0.8 of the measured value, and 0.65 to 1.1 for eight in ten. About a quarter of those were measured as diffusivities, which we multiplied by our own heat capacities. For 19 oxide and nitride films the median was 0.8 too, but that range was 0.5 to 1.6, and it predicted the changes between one laboratory's films no better than assuming none. In–Zn and In–Ga–Zn oxides read 0.45 to 0.75, and no oxide of Hf or Zr could be checked. Other temperatures are nearly unchecked, and the cold values can be much lower still, as Si₃N₄'s was at 100 K.", "at_300_k_w_per_m_k": 0.818, "along_x_y_and_z_at_300_k_w_per_m_k": [0.922, 0.72, 0.812], "by_temperature_w_per_m_k": {"100 K": 0.348, "150 K": 0.515, "200 K": 0.644, "250 K": 0.743, "300 K": 0.818, "400 K": 0.921, "500 K": 0.984, "600 K": 1.02}}, "dielectric_response": {"method": "Perturbation theory in r²SCAN+rVV10 by our DFT code, on a shifted 2×2×2 mesh, with the ions' part from the harmonic modes at Γ. One soft mode can dominate that part in a cell.", "known_error": "These weren't themselves checked against measurements. In 356 oxide cells both constants were a median 2% above those of a method in VASP, whose static constant erred by about 25% against measured oxides. That one was 1.6 to 1.8 times too high for five of nine films with much La or Zr, and only 0.4 to 0.6 of the four highest measured constants, those of Nb₂O₅, SrTa₂O₆, LaLuO₃ and a bismuth borate.", "electronic_dielectric_constant": 3.9, "static_dielectric_constant": 11.1, "mean_born_charges_e": {"Al": 2.81, "Hf": 4.44, "N": -2.51, "O": -2.12, "Si": 3.32}}, "run_times": ["r²SCAN+rVV10 relaxation, perturbation theory with a field and Allen–Feldman sums in our DFT code (103 atoms): 532 s on 16 vCPUs (AMD EPYC)."]}